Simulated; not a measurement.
{"film": "hydrogenated amorphous silicon, with 10% H", "guest": "Ru", "method": "Plane-wave PAW DFT in our DFT code, at Γ, in fixed periodic cells with one added atom of the guest. Many starts were proposed by a learned potential, and r²SCAN found every structure here, with a cutoff of 330 eV, coarse grids and a held total spin. Energies are single points at those structures, with a free spin and the program's search for lower electronic states, in r²SCAN, r²SCAN+rVV10 and PBEsol at 570 eV, and in HSE06 and DD-PBE0 at 510 eV. (The cutoffs are smooth, and the program's warnings quote their upper ends, 10% higher.) Another method may prefer another site, spin or path than r²SCAN's. DD-PBE0 is PBE0 with 1/ε∞ of exact exchange, here 0.09. A full shell with a wide gap was tested for a magnetic state only in r²SCAN. There is no spin–orbit coupling, and no thermal or zero-point term. A cell's highest filled and lowest empty Kohn–Sham levels are given where they lie at the guest, shifted for its images, which can put them outside the gap.", "cells": "The film is modelled by 6 periodic cells, with no surface, which were chosen from 20 for a low energy, a wide gap and few dangling bonds. First learned NEP potentials quenched them from the melt at a median rate of about 20 K/ps and a chosen density, with springs against gas molecules, and the learned PET-MAD-S 1.6 annealed those. r²SCAN, in an earlier build of our DFT code, then aged each by keeping whichever of over 100 local disturbances lowered it, and r²SCAN+rVV10 relaxed it to zero stress. This record uses 3 of them.", "check_against_measurements": "We found no measured energy of solution or charge level to check these against. Ten ions' bonds in silica, two silicate glasses and As₂Se₃ were a mean of 3.7% from those in X-ray absorption, and mostly too long, which missed our mark of 3%. The measured ions have compensating charges nearby, which these lack, and six are in a glass of another composition.", "known_errors": "Cells scatter by a median 0.14 eV, and in 10 trials another seed's first search moved the stablest energy by a mean of 0.15 eV (each about 6% of a typical one), and at worst by 0.65 eV. In cells four times as large, 9 energies at charge +1 moved by a mean of 0.02 eV (about 1%), 16 at +2 by 0.10 eV (2%), and 10 at higher charges by 0.25 eV (5%), and at worst by 0.53 eV. About a tenth of charged sites have a potential that is centred away from the guest, and can be further off. VASP's r²SCAN, at the same structures, differed from 21 energies of solution by a mean of 0.04 eV (1.5%). A search twice as hard found a site over 0.1 eV lower for 16 of 81 charges, and ended that much higher for 3. Real films have rarer and deeper sites, and other defects, than a few small cells do, and their density may differ.", "film_alone": {"atoms_in_a_cell": {"H": 12, "Si": 108}, "density_g_per_cm3": 2.16, "r²SCAN_permittivity_at_Γ_as_a_median_of_three_cells": {"static": 11.52, "optical": 11.04}, "gap_at_Γ_eV": {"r²SCAN": 1.27, "r²SCAN+rVV10": 1.26, "PBEsol": 1.04, "HSE06": 1.65, "DD-PBE0": 1.51}}, "definitions": "An energy of solution is that of moving one atom from its own crystal (hcp Ru, relaxed in each semilocal method on a dense mesh), or from the vacuum, to the lowest site found in a cell. Any electrons go to or from the middle of that method's gap. A real contact sets another Fermi level, and each eV higher adds the charge × 1 eV, so a negative energy needn't mean that the metal dissolves. A charge is the whole cell's, and needn't be the guest's oxidation state. Its images are corrected by Kumagai and Oba's scheme. Charges from −1 to +4 were tried. A learned potential relaxed over 100 starts in a cell, in its voids and its bonds, and at each charge r²SCAN relaxed the lowest few and some others. The guest replaces no atom, so a slow reaction with the film could end lower. A charge has values only if r²SCAN leaves no loose electron, hole or spin in the film in at least half of the cells, though the film's own bonds may take up or give a pair of electrons. A level under 0 or over the gap lies in a band. Two of the film's atoms count as bonded up to 0.33 Å over their covalent radii's sum, unless both are Si, Ge, B or P and they share two or more N, O or C neighbours. A bond is listed as broken or made only if their distance also changes by over 0.5 Å, and a metal's contacts with metals, Si or Ge aren't listed.", "stablest_charge_at_mid-gap": {"r²SCAN": "0", "r²SCAN+rVV10": "0", "PBEsol": "0", "HSE06": "0", "DD-PBE0": "0"}, "its_mean_energy_of_solution_eV": {"from_its_crystal": {"r²SCAN": -0.82, "r²SCAN+rVV10": -0.79, "PBEsol": -0.8}, "from_the_free_atom": {"r²SCAN": -7.09, "r²SCAN+rVV10": -7.46, "PBEsol": -8.57, "HSE06": -6.3, "DD-PBE0": -7.06}}, "references'_moments_μB": {"the_free_atom": 4.0}, "mean_charge_levels_over_the_valence_edge_eV": {"r²SCAN": {"+1/0": 0.06, "0/−1": 0.92}, "r²SCAN+rVV10": {"+1/0": 0.05, "0/−1": 0.92}, "PBEsol": {"+2/+1": -0.13, "+1/0": 0.03, "0/−1": 0.87}, "HSE06": {"+2/+1": -0.05, "+1/0": 0.18, "0/−1": 1.15}, "DD-PBE0": {"+2/+1": 0.0, "0/−1": 1.12}}, "methods_agree_on": {"the_stablest_charge": true, "the_sign_from_its_crystal": true, "the_sign_from_the_free_atom": true}, "by_charge": {"−1": {"mean_from_its_crystal_eV": {"r²SCAN": -0.54, "r²SCAN+rVV10": -0.51, "PBEsol": -0.45}, "mean_from_the_free_atom_eV": {"r²SCAN": -6.81, "r²SCAN+rVV10": -7.18, "PBEsol": -8.21, "HSE06": -5.98, "DD-PBE0": -6.7}, "r²SCAN_lowest_sites": {"cell 1": {"charge_correction_in_that_eV": 0.11, "film's_bonds_changed": {"broken": {"Si–Si": 2}}, "neighbours_Å": "Si 2.23, Si 2.36, Si 2.37, Si 2.37, Si 2.65, Si 2.67", "cell's_moment_μB": 1.0, "guest's_Hirshfeld_moment_μB": 0.3, "highest_filled_level": {"over_the_film's_valence_edge_eV": 0.77, "share_on_the_guest": 0.19}, "lowest_empty_level": {"over_the_film's_valence_edge_eV": 1.16, "share_on_the_guest": 0.23}, "atoms_within_3.6_Å_of_the_guest_xyz": "Si -0.03 -0.97 2.01; Si 1.97 -0.45 -1.22; Si -2.36 -0.13 -0.15; Si -0.06 1.72 1.63; Si -1.40 -0.70 -2.14; Si 0.25 -2.20 -1.48; Si 0.55 2.97 -1.78; Si -0.59 1.27 -3.22; Si -0.47 3.52 0.23"}, "cell 2": {"from_its_crystal_eV": -0.96, "charge_correction_in_that_eV": 0.1, "film's_bonds_changed": {"broken": {"Si–Si": 4}, "made": {"Si–Si": 4}}, "neighbours_Å": "Si 2.29, Si 2.32, Si 2.35, Si 2.39, Si 2.45, Si 2.54", "cell's_moment_μB": 1.0, "guest's_Hirshfeld_moment_μB": 0.37, "atoms_within_3.6_Å_of_the_guest_xyz": "Si -1.29 -0.56 1.81; Si -2.23 0.56 -0.33; Si 0.20 -2.27 -0.57; Si 1.02 0.51 2.10; Si 0.91 2.25 0.36; Si -0.54 0.13 -2.48"}, "cell 3": {"from_its_crystal_eV": -0.08, "charge_correction_in_that_eV": 0.12, "film's_bonds_changed": {"broken": {"Si–H": 1, "Si–Si": 4}, "made": {"Si–Si": 3}}, "neighbours_Å": "H 1.60, Si 2.37, Si 2.40, Si 2.45, Si 2.50, Si 2.52, Si 2.60, Si 2.81", "cell's_moment_μB": 1.0, "guest's_Hirshfeld_moment_μB": 0.23, "highest_filled_level": {"over_the_film's_valence_edge_eV": 1.06, "share_on_the_guest": 0.15}, "atoms_within_3.6_Å_of_the_guest_xyz": "H -0.64 -1.17 0.90; Si 0.10 -0.67 -2.27; Si 0.43 2.36 0.11; Si -2.36 -0.15 -0.61; Si -0.21 1.05 2.26; Si 2.01 -0.90 1.22; Si 1.82 -1.59 -0.96; Si 0.27 1.71 -2.21; H -0.69 3.33 0.32"}}}, "0": {"mean_from_its_crystal_eV": {"r²SCAN": -0.82, "r²SCAN+rVV10": -0.79, "PBEsol": -0.8}, "mean_from_the_free_atom_eV": {"r²SCAN": -7.09, "r²SCAN+rVV10": -7.46, "PBEsol": -8.57, "HSE06": -6.3, "DD-PBE0": -7.06}, "r²SCAN_lowest_sites": {"cell 1": {"from_its_crystal_eV": -0.78, "film's_bonds_changed": {"broken": {"Si–Si": 1}}, "neighbours_Å": "Si 2.36, Si 2.42, Si 2.50, Si 2.59, Si 2.59, Si 2.65, Si 2.65, Si 2.83", "cell's_moment_μB": 0, "atoms_within_3.6_Å_of_the_guest_xyz": "Si 1.69 -1.51 -0.67; Si 0.98 2.01 -0.92; Si -2.18 -1.13 0.49; Si 0.21 0.96 2.39; Si -1.18 -1.77 -1.47; Si -0.21 -1.47 2.19; Si -0.62 0.16 -2.57; Si -0.27 2.68 0.87"}, "cell 2": {"from_its_crystal_eV": -1.27, "film's_bonds_changed": {"broken": {"Si–Si": 4}, "made": {"Si–Si": 4}}, "neighbours_Å": "Si 2.29, Si 2.31, Si 2.36, Si 2.42, Si 2.49, Si 2.59", "cell's_moment_μB": 0, "atoms_within_3.6_Å_of_the_guest_xyz": "Si -1.26 -0.56 1.83; Si -2.21 0.56 -0.39; Si 0.10 -2.29 -0.55; Si 0.99 0.54 2.14; Si 0.88 2.29 0.39; Si -0.61 0.16 -2.51"}, "cell 3": {"from_its_crystal_eV": -0.41, "film's_bonds_changed": {"broken": {"Si–H": 1, "Si–Si": 3}, "made": {"Si–Si": 3}}, "neighbours_Å": "H 1.61, Si 2.41, Si 2.42, Si 2.53, Si 2.60, Si 2.61, Si 2.73, Si 2.74", "cell's_moment_μB": 0, "atoms_within_3.6_Å_of_the_guest_xyz": "H -0.52 -1.52 0.08; Si -0.01 1.78 1.63; Si 2.19 -0.67 0.76; Si 0.05 -0.14 -2.53; Si -2.33 0.12 -1.15; Si 1.82 -1.26 -1.40; Si -0.56 -0.43 2.64; Si 0.48 2.61 -0.66"}}}, "+1": {"mean_from_its_crystal_eV": {"r²SCAN": -0.24, "r²SCAN+rVV10": -0.22, "PBEsol": -0.31}, "mean_from_the_free_atom_eV": {"r²SCAN": -6.51, "r²SCAN+rVV10": -6.89, "PBEsol": -8.08, "HSE06": -5.66, "DD-PBE0": -6.47}, "r²SCAN_lowest_sites": {"cell 1": {"from_its_crystal_eV": -0.25, "charge_correction_in_that_eV": 0.11, "film's_bonds_changed": "none", "neighbours_Å": "Si 2.41, Si 2.45, Si 2.46, Si 2.49, Si 2.51, Si 2.56, Si 2.68, Si 2.94", "cell's_moment_μB": 1.0, "guest's_Hirshfeld_moment_μB": 0.27, "atoms_within_3.6_Å_of_the_guest_xyz": "Si 1.64 -1.54 -0.87; Si 0.08 0.98 2.25; Si 0.84 1.94 -1.26; Si -2.25 -1.02 0.25; Si -0.26 -1.52 1.98; Si -1.11 -1.64 -1.63; Si -0.42 2.58 0.59; Si -0.63 0.29 -2.86"}, "cell 2": {"from_its_crystal_eV": -0.59, "charge_correction_in_that_eV": 0.13, "film's_bonds_changed": {"broken": {"Si–Si": 4}, "made": {"Si–Si": 4}}, "neighbours_Å": "Si 2.28, Si 2.31, Si 2.40, Si 2.43, Si 2.48, Si 2.62", "cell's_moment_μB": 1.0, "guest's_Hirshfeld_moment_μB": 0.29, "atoms_within_3.6_Å_of_the_guest_xyz": "Si -1.20 -0.56 1.86; Si -2.19 0.62 -0.40; Si 0.28 -2.32 -0.52; Si 1.10 0.51 2.11; Si 0.97 2.26 0.32; Si -0.55 0.16 -2.56"}, "cell 3": {"from_its_crystal_eV": 0.12, "charge_correction_in_that_eV": 0.11, "film's_bonds_changed": {"broken": {"Si–H": 1, "Si–Si": 4}, "made": {"Si–Si": 3}}, "neighbours_Å": "H 1.60, Si 2.37, Si 2.38, Si 2.50, Si 2.50, Si 2.53, Si 2.59, Si 2.84", "cell's_moment_μB": 1.0, "guest's_Hirshfeld_moment_μB": 0.04, "atoms_within_3.6_Å_of_the_guest_xyz": "H -0.63 -1.13 0.93; Si 0.05 -0.67 -2.27; Si 0.38 2.35 0.10; Si -2.42 -0.13 -0.58; Si 1.99 -0.92 1.21; Si -0.29 1.05 2.29; Si 1.75 -1.65 -0.95; Si 0.21 1.71 -2.26; H -0.75 3.29 0.32"}}}, "+2": {"mean_from_its_crystal_eV": {"r²SCAN+rVV10": 0.58, "PBEsol": 0.34}, "mean_from_the_free_atom_eV": {"r²SCAN": -5.7, "r²SCAN+rVV10": -6.09, "PBEsol": -7.43, "HSE06": -4.79, "DD-PBE0": -5.71}, "r²SCAN_lowest_sites": {"cell 1": {"from_its_crystal_eV": 0.43, "charge_correction_in_that_eV": 0.4, "film's_bonds_changed": "none", "neighbours_Å": "Si 2.37, Si 2.42, Si 2.44, Si 2.48, Si 2.51, Si 2.59, Si 2.60", "cell's_moment_μB": 0, "atoms_within_3.6_Å_of_the_guest_xyz": "Si -0.04 0.98 2.16; Si -0.28 -1.56 1.83; Si 1.58 -1.54 -1.05; Si -2.29 -0.93 0.05; Si 0.74 1.87 -1.50; Si -1.08 -1.53 -1.79; Si -0.53 2.52 0.37; Si -0.63 0.35 -3.15"}, "cell 2": {"from_its_crystal_eV": 0.35, "charge_correction_in_that_eV": 0.48, "film's_bonds_changed": {"broken": {"Si–Si": 5}, "made": {"Si–Si": 4}}, "neighbours_Å": "Si 2.27, Si 2.31, Si 2.43, Si 2.44, Si 2.45, Si 2.68", "cell's_moment_μB": 0, "atoms_within_3.6_Å_of_the_guest_xyz": "Si -1.12 -0.52 1.90; Si -2.12 0.79 -0.46; Si 0.46 -2.32 -0.57; Si 1.23 0.56 2.02; Si 0.99 2.23 0.16; Si -0.46 0.22 -2.63; Si -3.10 -1.29 -1.27"}, "cell 3": {"charge_correction_in_that_eV": 0.42, "film's_bonds_changed": {"broken": {"Si–H": 1, "Si–Si": 3}, "made": {"Si–Si": 3}}, "neighbours_Å": "H 1.60, Si 2.37, Si 2.39, Si 2.49, Si 2.50, Si 2.54, Si 2.55, Si 2.85", "cell's_moment_μB": 0, "atoms_within_3.6_Å_of_the_guest_xyz": "H -0.59 -1.14 0.94; Si -0.15 -0.67 -2.26; Si 0.34 2.36 0.08; Si -2.43 -0.07 -0.54; Si 1.97 -0.96 1.20; Si -0.32 1.06 2.29; Si 1.67 -1.65 -1.00; Si 0.15 1.70 -2.28; H -0.81 3.29 0.30"}}}}, "charges_with_no_value": {"+3": "In r²SCAN a hole lies in the film, or in a new bond between its anions, in most or all of the cells.", "+4": "In r²SCAN a hole lies in the film, or in a new bond between its anions, in most or all of the cells."}, "doubts": ["Some of these results are doubtful; see the notes after them."], "notes_on_the_results": {"doubts": ["At charge −1 in cell 2, the charge may only just stay at the guest, as it didn't in the search's first look, which can have been at another site.", "At charge −1 in cell 3, the film is close to its structure at another charge, which ends 1.33 eV lower in r²SCAN once the guest is taken out, and that gain isn't counted here either.", "At charge 0 in cell 3, the film ends 1.33 eV lower in r²SCAN once the guest is taken out again, and that gain isn't counted.", "At charge +1 in cell 2, the program questions the state or energy in HSE06 and DD-PBE0 (gap_may_close).", "At charge +1 in cell 2, the charge may only just stay at the guest, as it didn't in the search's first look, which can have been at another site.", "At charge +1 in cell 3, in r²SCAN, r²SCAN+rVV10, PBEsol, HSE06 and DD-PBE0, a hole lies in the film, or in a new bond between its anions.", "At charge +1 in cell 3, the program questions the state or energy in HSE06 and DD-PBE0 (gap_may_close).", "At charge +1 in cell 3, the film ends 1.33 eV lower in r²SCAN once the guest is taken out again, and that gain isn't counted.", "At charge +2 in cell 1, the program questions the state or energy in DD-PBE0 (gap_may_close).", "At charge +2 in cell 2, the program questions the state or energy in HSE06 and DD-PBE0 (gap_may_close).", "At charge +2 in cell 3, in r²SCAN, r²SCAN+rVV10, PBEsol, HSE06 and DD-PBE0, a hole lies in the film, or in a new bond between its anions.", "At charge +2 in cell 3, the program questions the state or energy in HSE06 and DD-PBE0 (gap_may_close).", "At charge +2 in cell 3, the film ends 1.33 eV lower in r²SCAN once the guest is taken out again, and that gain isn't counted."]}, "run_times": ["the guest's starting places, by geometry alone, 3 runs: 11 to 13 s each on 4 vCPUs (AMD EPYC).", "relaxations with a learned potential, and not DFT, 36 runs (121 atoms): 2 to 24 s each on one shared H100.", "relaxations at each charge, in r²SCAN at the searches' cutoff, in our DFT code, 3 runs (121 atoms): 403 to 431 s each on one H200.", "single points in r²SCAN, then r²SCAN+rVV10, then PBEsol, with the search for lower states, in our DFT code, 15 runs (120 to 121 atoms): 88 to 658 s each on 8 vCPUs (AMD EPYC, Intel Xeon).", "single points in HSE06, then DD-PBE0, with the search for lower states, in our DFT code, 15 runs (120 to 121 atoms): 22 to 35 s each on one H200.", "relaxations of the film with the guest taken out, in r²SCAN at the searches' cutoff, in our DFT code, 6 runs (120 atoms): 324 to 2,043 s each on 4 vCPUs (AMD EPYC).", "relaxations at each charge, in r²SCAN at the searches' cutoff, in our DFT code, 2 runs (121 atoms): 2,712 to 4,644 s each on 4 vCPUs (AMD EPYC).", "single points in r²SCAN, with the search for lower states, in our DFT code, 5 runs (120 atoms): 76 to 359 s each on 8 vCPUs (AMD EPYC, AMD EPYC 9755, Intel Xeon).", "the free atom in r²SCAN, in our DFT code (1 atoms): 29 s on 8 vCPUs (AMD EPYC).", "the free atom in r²SCAN+rVV10, in our DFT code (1 atoms): 34 s on 8 vCPUs (AMD EPYC).", "the free atom in PBEsol, in our DFT code (1 atoms): 9 s on 8 vCPUs (AMD EPYC).", "the free atom in HSE06, in our DFT code (1 atoms): 70 s on 8 vCPUs (AMD EPYC).", "the free atom in DD-PBE0, in our DFT code (1 atoms): 109 s on 8 vCPUs (AMD EPYC).", "the guest's own crystal, relaxed in r²SCAN, in our DFT code (2 atoms): 16 s on 8 vCPUs (AMD EPYC).", "the guest's own crystal, relaxed in r²SCAN+rVV10, in our DFT code (2 atoms): 17 s on 8 vCPUs (AMD EPYC).", "the guest's own crystal, relaxed in PBEsol, in our DFT code (2 atoms): 9 s on 8 vCPUs (AMD EPYC)."]}